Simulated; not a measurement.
{"formula": "RhPd4", "space_group": "R-3m", "property": "magnetic ground state among collinear orders", "method": {"name": "r²SCAN", "program": "dft", "known_error": "On metals with no moment on V to Ni or in an f shell in our tests, it told rightly whether a magnet has a net moment or is an antiferromagnet in 4 of 7, gave moments to 7 of 18 that have no magnetic order, and made weak magnets' moments several times too large. Its competing phases and elements may have used any of our builds. Put on one zero, their energies agreed within 0.13 meV per atom in nine of ten, but about one magnetic run in fifty ended in another state."}, "notes": ["The moments are spins alone, and a site's is that within a sphere whose radius is about 0.4 of its atom's shortest bond.", "A label such as Pd1 counts that element's sites, in the structure's order.", "r²SCAN can give a metal moments that are too large, or that the real one lacks, and can choose the wrong order."], "caution": "Some of these results are doubtful; see the notes after them.", "values": {"magnetic_order": "ferromagnetic", "kind_of_order_is_decided_in_this_method": true, "net_moment_μB_per_formula_unit": 2.99, "magnetisation_T": 0.47, "site_moments_μB": {"Rh": 1.27, "Pd1": 0.41, "Pd2": 0.51}, "spin_polarisation_at_fermi_level_percent": -42, "list_of_orders": [{"order": "parallel spins", "energy_meV_per_magnetic_atom": 0}, {"order": "spins opposed in none of the Rh–Rh pairs at 2.75 Å and all of the Pd2–Pd2 pairs at 6.86 Å", "energy_meV_per_magnetic_atom": 21}, {"order": "no moments", "energy_meV_per_magnetic_atom": 98}]}, "structure": {"cell": {"a": 2.751, "c": 33.843}, "sites": [["Rh", "3a", 0, 0, 0], ["Pd", "6c", 0, 0, 0.2005], ["Pd", "6c", 0, 0, 0.3987]], "relaxed_in": "r²SCAN", "starting_structure": "a calculated one from the Alexandria database"}, "ground_state": {"method": "r²SCAN", "program": "dft", "energy_above_hull_meV_per_atom": 28}, "notes_on_the_results": {"notes": ["By their coarse meshes of k-points, the list's energies can be several meV off.", "The polarisation is averaged over about 0.1 eV, and is negative since it favours the minority spin.", "This is the lowest state found from 11 collinear starts. The list's distances and energies, per Rh, are from rougher runs with fewer k-points, on the structure relaxed from parallel spins. With the two compared states relaxed and with the full k-points, the best other state lies 22 meV per Rh higher. The list leaves out further states, from +103 up.", "The ground state leaves out spin–orbit coupling, which is strong on Rh, and can change or remove the moments, and with them the order and any gap."]}}